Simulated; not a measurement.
{"formula": "LiSc2SnO", "space_group": "P4/mmm", "property": "electric field gradients and quadrupole couplings", "method": {"name": "r²SCAN", "program": "dft", "known_error": "In our tests on 74 crystals, 83 quadrupole couplings of various elements lay typically 10% from the measured ones, and within 25% four times in five, though small ones can be far off."}, "notes": ["The gradients are for atoms at rest. Vzz is the tensor's principal value of largest size. A coupling is the size of eQVzz/h, for the isotope's tabulated quadrupole moment Q (Stone, IAEA, INDC(NDS)-0833, 2021).", "Spin–orbit coupling is left out, which can move the gradients at and beside Sn. In our tests it moved some heavy elements' by next to nothing, and Bi's in Bi₂Se₃ by over half."], "caution": "Some of these results are doubtful; see the notes after them.", "values": {"sites": {"Li": {"Vzz_1e21_V_per_m2": -0.09, "asymmetry": 0.0, "isotope": "7Li", "quadrupole_coupling_size_MHz": 0.085, "highest_NQR_line_MHz": 0.043}, "Sc": {"Vzz_1e21_V_per_m2": 3.75, "asymmetry": 0.82, "Vzz_axis": "along c", "isotope": "45Sc", "quadrupole_coupling_size_MHz": 20.0, "highest_NQR_line_MHz": 3.97}, "Sn": {"Vzz_1e21_V_per_m2": -1.25, "asymmetry": 0.0}, "O": {"Vzz_1e21_V_per_m2": 0.63, "asymmetry": 0.0, "isotope": "17O", "quadrupole_coupling_size_MHz": 0.39, "highest_NQR_line_MHz": 0.117}}}, "structure": {"cell": {"a": 4.383, "c": 4.223}, "sites": [["Li", "1a", 0, 0, 0], ["Sc", "2e", 0, 0.5, 0.5], ["Sn", "1c", 0.5, 0.5, 0], ["O", "1b", 0, 0, 0.5]], "relaxed_in": "r²SCAN", "starting_structure": "a calculated one from the Alexandria database"}, "ground_state": {"method": "r²SCAN", "program": "dft", "energy_above_hull_meV_per_atom": 9, "magnetic_order": "none"}, "notes_on_the_results": {"notes": ["At Li, Sn and O, a coarser mesh of k-points may change the gradient by up to a quarter, or by 0.04 × 10²¹ V/m² where it is small.", "Where the asymmetry is near 1, Vzz's sign and axis say little."]}, "run_times": {"this_property": ["r²SCAN single point with electric field gradients, 2 runs (5 atoms): 23 s (2,304 k-points) and 38 s (4,732 k-points) on 4 vCPUs (Intel Xeon)."]}}